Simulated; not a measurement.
{"formula": "AgAl5Te8", "space_group": "C2", "property": "electric field gradients and quadrupole couplings", "method": {"name": "r²SCAN+rVV10", "program": "dft", "known_error": "In our tests on 74 crystals, 83 quadrupole couplings of various elements lay typically 10% from the measured ones, and within 25% four times in five, though small ones can be far off."}, "notes": ["The gradients are for atoms at rest. Vzz is the tensor's principal value of largest size. A coupling is the size of eQVzz/h, for the isotope's tabulated quadrupole moment Q (Stone, IAEA, INDC(NDS)-0833, 2021). A site's number counts its element's sites in the structure's order.", "Spin–orbit coupling is left out, which can move the gradients at and beside Te. In our tests it moved some heavy elements' by next to nothing, and Bi's in Bi₂Se₃ by over half.", "The remaining notes are on the crystal's structure and ground state.", "r²SCAN+rVV10 puts Cu's and Ag's filled d levels too high, so such a compound's gap is typically 0.6 to 1.1 eV too narrow, and can close.", "With spin–orbit coupling a gap in r²SCAN+rVV10 is usually too narrow, so it needn't be nearer the real one than the gap without."], "caution": "Some of these results are doubtful; see the notes after them.", "structure": {"cell": {"a": 8.554, "b": 11.873, "c": 8.578, "beta": 90.35}, "sites": [["Ag", "2a", 0, 0, 0], ["Al", "2a", 0, 0.4823, 0], ["Al", "2b", 0, 0.0104, 0.5], ["Al", "2b", 0, 0.4946, 0.5], ["Al", "4c", 0.2367, 0.2461, 0.2493], ["Te", "4c", 0.0042, 0.6255, 0.2477], ["Te", "4c", 0.023, 0.1363, 0.7425], ["Te", "4c", 0.2436, 0.8679, 0.4879], ["Te", "4c", 0.2468, 0.3571, 0.989]], "relaxed_in": "r²SCAN+rVV10", "starting_structure": "a guess, made by putting other elements into another crystal's structure, and relaxing or resizing it with learned potentials"}, "values": {"sites": {"Ag": {"Vzz_1e21_V_per_m2": 0.98, "asymmetry": 0.78}, "Al1": {"Vzz_1e21_V_per_m2": -1.67, "asymmetry": 0.94, "Vzz_axis": "along a", "isotope": "27Al", "quadrupole_coupling_size_MHz": 5.92, "highest_NQR_line_MHz": 1.58}, "Al2": {"Vzz_1e21_V_per_m2": -1.59, "asymmetry": 0.98, "isotope": "27Al", "quadrupole_coupling_size_MHz": 5.65, "highest_NQR_line_MHz": 1.5}, "Al3": {"Vzz_1e21_V_per_m2": 0.37, "asymmetry": 0.68, "Vzz_axis": "along b", "isotope": "27Al", "quadrupole_coupling_size_MHz": 1.32, "highest_NQR_line_MHz": 0.367}, "Al4": {"Vzz_1e21_V_per_m2": -1.44, "asymmetry": 0.87, "Vzz_axis": "at 33° to its shortest bond (to Te)", "isotope": "27Al", "quadrupole_coupling_size_MHz": 5.1, "highest_NQR_line_MHz": 1.38}, "Te1": {"Vzz_1e21_V_per_m2": -27.9, "asymmetry": 0.15}, "Te2": {"Vzz_1e21_V_per_m2": -23.6, "asymmetry": 0.71}, "Te3": {"Vzz_1e21_V_per_m2": -27.3, "asymmetry": 0.27}, "Te4": {"Vzz_1e21_V_per_m2": -27.2, "asymmetry": 0.68}}}, "ground_state": {"method": "r²SCAN+rVV10", "program": "dft", "energy_above_hull_meV_per_atom": 1, "magnetic_order": "none"}, "notes_on_the_results": {"notes": ["By Löwdin's projections, Al1's p orbital along the axis of Vzz holds 0.63 electrons, and the two across it 0.59 each on average; Al2's p orbital along the axis of Vzz holds 0.65 electrons, and the two across it 0.60 each on average; Al4's p orbital along the axis of Vzz holds 0.64 electrons, and the two across it 0.60 each on average. These counts move charge from anions to cations, so they compare only between sites with like neighbours, and to about 0.03 electron. In our tests an imbalance of under 0.2 electron followed the gradient poorly.", "Where the asymmetry is near 1, Vzz's sign and axis say little."]}, "run_times": {"this_property": ["r²SCAN+rVV10 single point with electric field gradients (14 atoms, 96 k-points): 21 s on 16 vCPUs (AMD EPYC).", "r²SCAN+rVV10 single point (14 atoms, 96 k-points): 29 s on 16 vCPUs (AMD EPYC).", "Together these used 13 vCPU-minutes."]}}